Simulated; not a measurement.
{"material": "P6₃/mmc Co(0001) on P4₂/mnm TaO₂(100)", "family": "joints between two conductors", "design": {"substrate": "TaO2", "film": "Co", "fit": 1}, "method": "One abrupt interface between two stoichiometric slabs in vacuum, at 0 K, with the film strained to the substrate. Indices are on the axes of each space group's standard setting. Each crystal was relaxed beforehand in r²SCAN+rVV10 in VASP. The learned potential PET-MAD ranked its faces and endings, and with D3 chose the arrangement, and but for magnetic metals and some other magnets set the film's thinning and inner displacements and each slab's far face, which DFT holds as they are. r²SCAN+rVV10 in our DFT code (PAW, 480 eV, dipole correction) relaxed up to 6 Å on each side of the interface, and the same atoms of each slab alone, for up to three pairs of endings. The values are those of the pair with the highest work of separation less the cost of its two cuts, which is the potential's less what the bare slabs gain in DFT.", "check_against_measurements": {"summary": "The works were compared with published values for 30 pairs. The 6 pairs of solid elements, whose values rest on estimated surface energies, were 0.27 J/m² off (root mean square), but the 24 of a metal on a carbide, nitride or boride, mostly measured as liquid drops and then raised by 28% (the median by which the solid metals' calculated surface energies exceed their liquids' measured surface tensions), were 1.3 J/m² too high on average, and their differences hardly beat predicting none (1.15 against 1.26 J/m²). The work functions of 41 faces, nearly all of elements, were 0.31 eV off, and 0.11 eV too low on average. Works between other compounds, and the distance, are unchecked. About a fifth of the library was added after this comparison: most of its magnets, ordered alloys and semimetals, every crystal of over 24 atoms, and those with Pr, Nd or a noble gas.", "properties": {"work of separation": {"bar": "missed, with an error in a change of 1.18 J/m², against a bar of 0.45 and 1.44 for predicting no change", "least_change_taken_as_resolved": "1.45 J/m²"}, "contact potential": {"bar": "missed, with an error in a change of 0.41 eV, against a bar of 0.30 and 0.82 for predicting no change", "least_change_taken_as_resolved": "0.45 eV"}}}, "warnings": ["Nothing tests how far the two crystals would react in time, or whether this interface could be grown. Other faces, endings or oxygen contents can give very different values."], "substrate": {"formula": "TaO2", "space_group": "P4_2/mnm", "lattice_lengths_A": [4.948, 4.948, 2.853], "face": "(100)", "cells_in_the_ending": 1, "outer_planes_before_relaxing": "O, Ta at 1.1 Å, O at 2.1 Å, O at 2.5 Å", "on_the_relaxed_bare_face": "each element's outermost atom lies at a depth of 0.0 Å for O and 1.4 Å for Ta", "bare_work_function_eV": 4.56}, "film": {"formula": "Co", "space_group": "P6_3/mmc", "lattice_lengths_A": [2.466, 2.466, 4.003], "face": "(0001)", "cells_in_the_ending": 1, "outer_planes_before_relaxing": "Co, Co at 2.0 Å", "note": "The lattice lengths are the unstrained crystal's, and the bare levels the strained film's.", "bare_work_function_eV": 5.05}, "fit": "8 cells of Co(0001) on 3 of TaO₂(100), with [11-20] along [010], in 42.4 Å² and 93 atoms; the film is strained by +0.3% and +0.2% in the plane and −0.3% along its normal", "values": {"work_of_separation_J_per_m2": 1.95, "shortest_distance_across_A": 1.98, "contact_potential_eV": 0.49}, "standard_errors": {}, "definitions": {"work_of_separation_J_per_m2": "The energy to part the interface into two relaxed slabs, with the film still strained.", "shortest_distance_across_A": "The shortest distance between an atom of the substrate and one of the film.", "contact_potential_eV": "The film's work function less the substrate's, on the bare faces that join."}, "search": ["the learned potential PET-MAD, with D3's dispersion, relaxed 32 placings, and has a work of separation of 2.14 J/m² for this one", "TaO₂ ends, before relaxing and in one cell of its face, in O, Ta at 1.1 Å, O at 2.1 Å, O at 2.5 Å", "Co ends, before relaxing and in one cell of its face, in Co, Co at 2.0 Å", "the potential has no spin, and was given Ni in place of Co", "in the search, ferromagnetic Co kept its bulk's structure throughout"], "other_endings": [], "bonding": "shortest distance across 1.98 Å (Co–O, the film's atom first); contacts within 1.17 times their covalent radii and 0.7 Å of both atoms' shortest: Co–O 9.4 per nm² at 1.98–2.10 Å, Co–Ta 14.2 per nm² at 2.44–2.99 Å", "structure": {"cell_A": [[0.0, 4.948, 0.0], [-8.56, 0.0, 0.0], [0.0, 0.0, 38.4]], "symbols": "O Ta O O Ta O O Ta O O Ta O O Ta O O Ta O O Ta O O Ta O O Ta O O Ta O O Ta O O Ta O O Ta O O Ta O O Ta O Co Co Co Co Co Co Co Co Co Co Co Co Co Co Co Co Co Co Co Co Co Co Co Co Co Co Co Co Co Co Co Co Co Co Co Co Co Co Co Co Co Co Co Co Co Co Co Co", "substrate_atoms": 45, "positions_from_the_learned_potential_A": [[-4.28, 0.39, 7.48], [-5.7, 4.9, 8.72], [-4.28, 3.62, 9.41], [-5.71, 1.28, 10.07], [-4.28, 2.45, 11.1], [-5.71, 3.62, 12.06], [-4.28, 1.1, 12.52], [-5.71, 0.0, 13.56], [-4.28, 3.76, 14.42], [-5.7, 1.37, 15.07], [-4.29, 2.58, 16.05], [-5.71, 3.57, 16.72], [-4.29, 1.37, 17.69], [-5.73, 0.54, 18.87], [-4.28, 4.19, 19.14], [-1.42, 0.39, 7.48], [-2.85, 4.9, 8.72], [-1.42, 3.62, 9.41], [-2.86, 1.28, 10.07], [-1.43, 2.45, 11.1], [-2.86, 3.62, 12.06], [-1.43, 1.1, 12.52], [-2.85, 0.0, 13.56], [-1.41, 3.78, 14.49], [-2.86, 1.37, 15.07], [-1.32, 2.46, 16.02], [-2.86, 3.56, 16.72], [-1.37, 1.19, 17.61], [-2.83, 0.55, 18.87], [-1.69, 3.94, 18.99], [-7.13, 0.39, 7.48], [-8.56, 4.9, 8.72], [-7.13, 3.62, 9.41], [-0.0, 1.28, 10.07], [-7.13, 2.45, 11.1], [-0.0, 3.62, 12.06], [-7.14, 1.1, 12.52], [0.0, 0.0, 13.56], [-7.15, 3.78, 14.49], [-0.01, 1.3, 15.02], [-7.24, 2.47, 16.03], [-0.01, 3.66, 17.0], [-7.2, 1.19, 17.61], [-0.0, 4.88, 18.6], [-6.88, 3.93, 18.99], [-1.42, 2.7, 30.92], [-2.13, 3.93, 28.92], [-1.42, 2.7, 26.93], [-2.13, 3.93, 24.93], [-1.42, 2.7, 22.93], [-2.13, 3.93, 20.94], [-7.84, 1.46, 30.92], [-8.55, 2.7, 28.92], [-7.84, 1.46, 26.93], [-8.55, 2.7, 24.93], [-7.84, 1.46, 22.93], [-8.55, 2.7, 20.94], [-1.42, 0.22, 30.92], [-2.13, 1.46, 28.92], [-1.42, 0.22, 26.93], [-2.13, 1.46, 24.93], [-1.42, 0.22, 22.93], [-2.13, 1.46, 20.94], [-7.84, 3.93, 30.92], [-8.55, 0.22, 28.92], [-7.84, 3.93, 26.93], [-8.55, 0.22, 24.93], [-7.84, 3.93, 22.93], [-8.55, 0.22, 20.94], [-5.7, 2.7, 30.92], [-6.41, 3.93, 28.92], [-5.7, 2.7, 26.93], [-6.41, 3.93, 24.93], [-5.7, 2.7, 22.93], [-6.41, 3.93, 20.94], [-3.56, 1.46, 30.92], [-4.27, 2.7, 28.92], [-3.56, 1.46, 26.93], [-4.27, 2.7, 24.93], [-3.56, 1.46, 22.93], [-4.27, 2.7, 20.94], [-5.7, 0.22, 30.92], [-6.41, 1.46, 28.92], [-5.7, 0.22, 26.93], [-6.41, 1.46, 24.93], [-5.7, 0.22, 22.93], [-6.41, 1.46, 20.94], [-3.56, 3.93, 30.92], [-4.27, 0.22, 28.92], [-3.56, 3.93, 26.93], [-4.27, 0.22, 24.93], [-3.56, 3.93, 22.93], [-4.27, 0.22, 20.94]], "relaxed_positions_A": [[-4.28, 0.39, 7.48], [-5.7, 4.9, 8.72], [-4.28, 3.62, 9.41], [-5.71, 1.28, 10.07], [-4.28, 2.45, 11.1], [-5.71, 3.62, 12.06], [-4.28, 1.1, 12.52], [-5.71, 0.0, 13.56], [-4.27, 3.83, 14.5], [-5.7, 1.44, 15.02], [-4.22, 2.49, 16.04], [-5.68, 3.56, 16.8], [-4.26, 1.11, 17.5], [-5.73, 0.09, 18.56], [-4.32, 3.71, 19.08], [-1.42, 0.39, 7.48], [-2.85, 4.9, 8.72], [-1.42, 3.62, 9.41], [-2.86, 1.28, 10.07], [-1.43, 2.45, 11.1], [-2.86, 3.62, 12.06], [-1.43, 1.1, 12.52], [-2.85, 0.0, 13.56], [-1.43, 3.84, 14.53], [-2.87, 1.4, 14.99], [-1.4, 2.46, 16.07], [-2.88, 3.64, 16.88], [-1.42, 1.1, 17.53], [-2.85, 0.06, 18.62], [-1.46, 3.68, 19.0], [-7.13, 0.39, 7.48], [-8.56, 4.9, 8.72], [-7.13, 3.62, 9.41], [-0.0, 1.28, 10.07], [-7.13, 2.45, 11.1], [-0.0, 3.62, 12.06], [-7.14, 1.1, 12.52], [0.0, 0.0, 13.56], [-7.14, 3.84, 14.51], [-0.0, 1.4, 14.97], [-7.24, 2.5, 16.05], [-0.02, 3.69, 16.91], [-7.15, 1.1, 17.46], [0.04, 5.01, 18.64], [-7.09, 3.65, 18.86], [-1.62, 2.33, 30.82], [-2.33, 3.57, 28.82], [-1.62, 2.33, 26.83], [-2.35, 3.57, 24.88], [-1.63, 2.32, 22.85], [-2.23, 3.56, 20.87], [-8.04, 1.1, 30.82], [-8.75, 2.33, 28.82], [-8.04, 1.1, 26.83], [-8.76, 2.34, 24.89], [-8.02, 1.12, 22.88], [-8.77, 2.34, 20.91], [-1.62, -0.14, 30.82], [-2.33, 1.1, 28.82], [-1.62, -0.14, 26.83], [-2.34, 1.11, 24.87], [-1.69, -0.15, 22.87], [-2.33, 1.12, 20.86], [-8.04, 3.57, 30.82], [-8.75, -0.14, 28.82], [-8.04, 3.57, 26.83], [-8.76, -0.14, 24.87], [-8.03, 3.57, 22.85], [-8.79, -0.05, 21.06], [-5.9, 2.33, 30.82], [-6.61, 3.57, 28.82], [-5.9, 2.33, 26.83], [-6.61, 3.57, 24.85], [-5.89, 2.35, 22.72], [-6.73, 3.57, 20.8], [-3.76, 1.1, 30.82], [-4.47, 2.33, 28.82], [-3.76, 1.1, 26.83], [-4.48, 2.34, 24.85], [-3.8, 1.09, 22.76], [-4.52, 2.27, 20.6], [-5.9, -0.14, 30.82], [-6.61, 1.1, 28.82], [-5.9, -0.14, 26.83], [-6.6, 1.1, 24.86], [-5.91, -0.14, 22.74], [-6.68, 1.09, 20.76], [-3.76, 3.57, 30.82], [-4.47, -0.14, 28.82], [-3.76, 3.57, 26.83], [-4.47, -0.14, 24.83], [-3.77, 3.53, 22.73], [-4.46, -0.16, 20.78]], "largest_force_eV_per_A": 0.067}, "run_times": ["structure search with the learned potential PET-MAD and D3 (93 atoms): 173 s on 16 vCPUs (AMD EPYC).", "r²SCAN+rVV10 relaxation of a slab in our DFT code, 4 runs (45 to 93 atoms): 51 to 2,374 s each on 16 vCPUs (AMD EPYC, Intel Xeon).", "r²SCAN+rVV10 single point of a slab in our DFT code (93 atoms): 15,244 s on 16 vCPUs (Intel Xeon).", "r²SCAN+rVV10 single point of a slab in our DFT code, 2 runs (45 to 48 atoms): 57 to 106 s each on 16 vCPUs (AMD EPYC, Intel Xeon)."]}